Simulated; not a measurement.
{"material": "amorphous Sn₅₃Zn₃₀In₁₇ oxide", "nominal_atomic_percent": {"In": 6.5, "O": 61.76, "Sn": 20.27, "Zn": 11.47}, "how_its_cells_were_made": "The learned potential PET-MAD-S 1.6 cooled 6 melts of about 99 atoms (starting temperature 3300 to 4000 K) at 73 to 88 K/ps, with its pressure corrected to DFT's, to 45% of their starting temperature, and then to 300 K in a few ps. VASP, in r²SCAN+rVV10 without spin, then relaxed each glass's atoms and volume at 0 K. Springs kept the hot anions from pairing. So fast a quench leaves more disorder than a real glass has, and the composition may really crystallise or unmix.", "cell": "Number 5 of 6. One cell's values scatter about the glass's.", "atoms_in_the_cell": {"In": 6, "O": 60, "Sn": 20, "Zn": 11}, "structure": {"method": "A learned potential's quench, last relaxed in r²SCAN+rVV10 by our DFT code.", "cubic_cell_side_angstrom": 10.71, "positions_angstrom": {"In": [[9.91, 2.76, 10.24], [4.22, 7.0, 9.78], [9.02, 10.05, 1.62], [9.76, 2.67, 6.99], [6.71, 4.27, 8.66], [4.96, 0.59, 9.67]], "O": [[5.44, 3.68, 1.23], [3.53, 2.15, 9.01], [6.12, 2.54, 9.64], [5.77, 4.31, 4.04], [0.85, 6.57, 9.03], [1.7, 2.96, 3.73], [10.33, 1.04, 5.63], [0.05, 4.07, 1.1], [7.43, 2.22, 2.85], [0.06, 8.75, 5.54], [2.03, 0.46, 2.59], [7.47, 7.28, 8.21], [4.25, 10.58, 7.72], [3.53, 5.05, 9.19], [4.49, 2.07, 3.6], [8.45, 9.02, 10.51], [5.28, 1.92, 6.45], [9.73, 9.72, 7.97], [10.2, 1.74, 2.72], [10.43, 6.87, 1.85], [2.89, 3.49, 1.23], [1.95, 5.49, 6.8], [7.11, 0.57, 4.99], [1.36, 1.13, 7.86], [7.1, 8.91, 6.19], [7.31, 9.24, 2.53], [1.76, 8.86, 7.58], [3.19, 10.47, 10.5], [3.04, 5.31, 3.89], [10.36, 3.87, 5.36], [7.54, 6.54, 1.63], [4.11, 9.24, 2.56], [6.72, 10.61, 8.54], [2.58, 7.67, 0.25], [7.97, 3.03, 5.45], [0.15, 3.78, 8.63], [2.72, 7.75, 5.3], [5.68, 5.12, 6.98], [8.2, 3.8, 0.25], [9.86, 6.66, 6.98], [8.49, 4.37, 7.66], [0.48, 6.25, 4.68], [8.66, 4.77, 3.22], [10.14, 9.66, 3.25], [8.56, 0.98, 0.37], [1.92, 8.1, 2.79], [9.23, 6.39, 10.3], [4.84, 9.92, 5.2], [5.61, 8.41, 10.54], [5.42, 7.31, 4.57], [2.91, 3.36, 6.19], [9.08, 1.67, 8.61], [2.42, 0.13, 5.66], [6.04, 5.78, 9.93], [4.8, 6.15, 2.27], [0.73, 1.56, 0.23], [7.66, 6.43, 5.12], [5.79, 0.63, 0.85], [4.54, 7.69, 7.58], [0.44, 9.37, 0.57]], "Sn": [[1.01, 7.22, 6.57], [1.26, 2.52, 1.87], [6.13, 0.03, 6.63], [3.66, 7.31, 3.51], [0.14, 7.86, 3.6], [4.16, 4.0, 2.74], [6.87, 2.33, 0.89], [7.3, 7.32, 10.28], [9.16, 5.29, 1.36], [8.53, 10.62, 9.3], [6.63, 6.02, 3.38], [1.59, 4.45, 5.01], [3.23, 1.62, 7.02], [0.53, 7.47, 0.02], [3.5, 9.11, 6.52], [6.21, 2.38, 4.61], [9.1, 2.91, 3.83], [0.53, 10.38, 6.76], [2.41, 9.53, 1.34], [6.22, 7.02, 6.57]], "Zn": [[1.71, 4.77, 8.85], [9.75, 5.56, 8.6], [4.2, 3.57, 10.36], [3.83, 4.85, 7.14], [1.98, 1.0, 9.68], [8.78, 8.27, 7.08], [0.51, 0.5, 3.93], [5.73, 9.49, 1.47], [3.67, 0.3, 3.8], [6.78, 9.4, 4.28], [8.94, 5.26, 5.84]]}}, "density": {"method": "The volume that VASP's r²SCAN+rVV10 gave after the learned potential's quench.", "known_error": "It was 4% from the measured density (root mean square) in 45 oxide glasses and dense films.", "g_per_cm3": 6.41}, "thermal_conductivity": {"method": "Calculated by the harmonic theory of Allen and Feldman, in r²SCAN+rVV10 without spin, by our plane-wave PAW DFT code. That relaxed the cell's atoms again at its volume, to 0.003 eV/Å, and found its force constants by perturbation theory, at 500 eV and Γ. They were interpolated to 4×4×4 wavevectors, with the long-ranged forces of the Born charges. A mode's diffusivity sums its couplings to the others by the heat flux, and we gave that sum's delta function a Gaussian's standard deviation of 1.1 meV, which is four spacings of the lower half of the modes. The modes have Bose–Einstein statistics, and the structure is frozen at every temperature. Anharmonicity, the long free paths of sound waves, any electrons' heat and a film's interfaces are left out.", "known_error": "It usually reads low, and it failed its check on films. For about 55 bulk oxide glasses at room temperature, it gave a median 0.8 of the measured value, and 0.65 to 1.1 for eight in ten. About a quarter of those were measured as diffusivities, which we multiplied by our own heat capacities. For 19 oxide and nitride films the median was 0.8 too, but that range was 0.5 to 1.6, and it predicted the changes between one laboratory's films no better than assuming none. In–Zn and In–Ga–Zn oxides read 0.45 to 0.75, and no oxide of Hf or Zr could be checked. Other temperatures are nearly unchecked, and the cold values can be much lower still, as Si₃N₄'s was at 100 K.", "at_300_k_w_per_m_k": 0.762, "along_x_y_and_z_at_300_k_w_per_m_k": [0.768, 0.771, 0.747], "by_temperature_w_per_m_k": {"100 K": 0.419, "150 K": 0.554, "200 K": 0.649, "250 K": 0.715, "300 K": 0.762, "400 K": 0.819, "500 K": 0.85, "600 K": 0.868}}, "dielectric_response": {"method": "Perturbation theory in r²SCAN+rVV10 by our DFT code, on a shifted 2×2×2 mesh, with the ions' part from the harmonic modes at Γ. One soft mode can dominate that part in a cell.", "known_error": "These weren't themselves checked against measurements. In 356 oxide cells both constants were a median 2% above those of a method in VASP, whose static constant erred by about 25% against measured oxides. That one was 1.6 to 1.8 times too high for five of nine films with much La or Zr, and only 0.4 to 0.6 of the four highest measured constants, those of Nb₂O₅, SrTa₂O₆, LaLuO₃ and a bismuth borate.", "electronic_dielectric_constant": 4.27, "static_dielectric_constant": 16.0, "mean_born_charges_e": {"In": 3.34, "O": -2.08, "Sn": 4.02, "Zn": 2.19}}, "run_times": ["r²SCAN+rVV10 relaxation, perturbation theory with a field and Allen–Feldman sums in our DFT code (97 atoms): 643 s on 16 vCPUs (AMD EPYC)."]}